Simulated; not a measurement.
{"formula": "SrCrF6", "space_group": "C2/m", "property": "magnetic ordering temperature, exchange couplings and magnons", "method": {"name": "r²SCAN+U (U = 1 eV on Cr) fit to collinear orders' energies, with a classical Monte Carlo", "program": "The DFT code and UppASD 6.0.2", "known_error": "On oxides and fluorides with a U it was mostly too low, and came within a quarter of the measured ordering temperature for 7 of 9 in our first test but only 1 of 11 in a second, where it gave 0.1 to 2 times the measured one, and it was far too high for a ferromagnetic iodide."}, "notes": ["These values belong to the calculated collinear order, which may well not be the real one, and another order would have others.", "The couplings are from the energies of collinear orders, with the relaxed crystal held. 20 runs were made, in cells of up to 32 atoms. The k-meshes have 48 to 108 points.", "The Curie–Weiss temperature is much rougher than an ordering temperature, and can have the wrong sign where couplings compete.", "A coupling's neighbours are the number of such pairs that an atom of its first site has, on average.", "With the same couplings, quantum spins S would have mean-field and Curie–Weiss temperatures (S + 1)/S times as large as these classical ones.", "With a U the couplings and magnons may still be too strong. Classical spins order too low, which can hide that in the temperature.", "The remaining notes are on the crystal's structure and ground state.", "In our tests on five chlorides and bromides, the gap in r²SCAN with a U was up to 1.5 eV too narrow. We have tested no fluoride, whose gap may be several eV too narrow.", "r²SCAN+U can choose the wrong magnetic order, or give one to a crystal that really has none.", "With a U, an order of the d orbitals can distort a crystal far more than it really does."], "caution": "The crystal's structure or ground state is in some doubt; see the notes after the results.", "values": {"curie_temperature_K": 5.6, "mean_field_temperature_K": 7.6, "curie_weiss_temperature_K": 7.6, "model_keeps_the_order": true, "magnon_bandwidth_meV": 3.6, "spin_wave_stiffness_meV_Å2": 7.5, "exchange_stiffness_pJ_per_m": 0.06, "mean_spins_with_what_they_induce_μB": {"Cr": 2.0}, "chief_couplings": [{"pair": "Cr–Cr", "distance_Å": 4.6, "neighbours": 2, "J_meV": 0.34}, {"pair": "Cr–Cr", "distance_Å": 4.75, "neighbours": 4, "J_meV": 0.29}, {"pair": "Cr–Cr", "distance_Å": 6.1, "neighbours": 4, "J_meV": 0.04}, {"pair": "Cr–Cr", "distance_Å": 6.21, "neighbours": 2, "J_meV": 0.01}, {"pair": "Cr–Cr", "distance_Å": 6.84, "neighbours": 2, "J_meV": -0.01}, {"pair": "Cr–Cr", "distance_Å": 7.08, "neighbours": 4, "J_meV": 0.0}, {"pair": "Cr–Cr", "distance_Å": 7.19, "neighbours": 2, "J_meV": -0.01}]}, "structure": {"cell": {"a": 6.209, "b": 7.191, "c": 4.6, "beta": 103.1}, "sites": [["Sr", "2a", 0, 0, 0], ["Cr", "2d", 0, 0.5, 0.5], ["F", "4i", 0.219, 0, 0.5764], ["F", "8j", 0.1013, 0.3251, 0.7798]], "relaxed_in": "r²SCAN+U (U = 1 eV on Cr)", "starting_structure": "a measured one from the Crystallography Open Database"}, "ground_state": {"method": "r²SCAN+U", "program": "dft", "energy_above_hull_meV_per_atom": 0, "magnetic_order": "ferromagnetic", "kind_of_order_is_decided_in_this_method": false}, "notes_on_the_results": {"notes": ["They are fitted to E = −Σ J e·e over pairs of unit vectors, so a positive J favours parallel spins. There are 7 couplings, out to 7.2 Å, which take in those of longer bonds. The fit misses the energies by 0.00 meV per spin, where those energies span 1.8 meV per spin.", "All of one atom's couplings add up to: Cr +1.97 meV.", "In the model this order is stable against every small turn, so no spiral, canting or other order lies lower.", "The magnons are from linear spin-wave theory without anisotropy. Their stiffness is the geometric mean of three principal values that run from 5.9 to 8.9 meV Å².", "The remaining notes are on the crystal's structure and ground state.", "The crystal's relaxation began in space group R-3m with 8 atoms in the primitive cell, and didn't keep that symmetry.", "The magnetic order is undecided, since the lowest states are too close to rank with confidence.", "The gap depends on the order: in r²SCAN+U and on the same k-points, another state, with opposed spins and no net moment, has a gap that is 0.14 eV wider."]}, "run_times": {"this_property": ["r²SCAN+U single point, 20 runs (spin-polarised): from 9 s (16 atoms, 105 k-points) to 52 s (32 atoms, 48 k-points) on 16 vCPUs, summing to 7.4 min.", "UppASD, classical Heisenberg Monte Carlo temperature scan with the model's ground state and spin waves (1 spin and 10 couplings per cell, supercells of some thousands of spins): 23 s on 16 vCPUs (AMD EPYC).", "Together these used 2.1 vCPU-hours."]}}